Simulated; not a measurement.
{"material": "amorphous Mo₅₉Ta₄₁", "nominal_atomic_percent": {"Mo": 59.0, "Ta": 41.0}, "how_its_cells_were_made": "The learned potential PET-MAD-S 1.6 cooled 6 melts of about 100 atoms (starting temperature 2500 to 2800 K) at 22 to 180 K/ps, with its pressure corrected to DFT's, to 45% of their starting temperature, and then to 300 K in a few ps. VASP, in r²SCAN at one k-point, without spin, then relaxed each glass's atoms and volume at 0 K. So fast a quench leaves more disorder than a real glass has, and the composition may really crystallise or unmix.", "cell": "Number 1 of 5. One cell's values scatter about the glass's.", "atoms_in_the_cell": {"Mo": 58, "Ta": 40}, "structure": {"method": "A learned potential's quench, relaxed in r²SCAN by VASP.", "cubic_cell_side_angstrom": 11.883, "positions_angstrom": {"Mo": [[1.09, 5.54, 10.26], [8.14, 8.67, 7.66], [1.62, 2.48, 10.76], [3.75, 3.93, 3.28], [1.71, 3.9, 5.2], [0.49, 3.28, 8.44], [4.45, 1.02, 2.59], [6.4, 11.22, 8.21], [3.73, 10.74, 4.8], [3.15, 4.91, 0.36], [4.7, 3.92, 5.9], [8.97, 1.88, 11.0], [7.35, 9.71, 10.83], [1.79, 5.56, 2.98], [2.84, 2.66, 7.65], [10.98, 1.27, 9.67], [2.97, 9.83, 11.41], [1.42, 2.46, 2.82], [7.87, 7.3, 11.39], [2.2, 9.82, 8.8], [0.04, 1.42, 0.54], [6.81, 9.2, 1.87], [6.3, 11.21, 3.55], [10.84, 3.88, 10.81], [8.93, 9.96, 3.53], [11.3, 4.03, 6.24], [10.49, 1.31, 7.09], [6.24, 6.77, 6.48], [0.01, 7.16, 2.18], [9.63, 7.1, 3.78], [10.25, 8.71, 6.14], [3.33, 4.03, 9.75], [11.15, 10.56, 7.84], [7.03, 1.9, 1.24], [0.98, 11.32, 10.69], [3.61, 0.45, 9.98], [10.78, 11.39, 5.05], [5.12, 8.31, 4.18], [0.46, 8.51, 10.89], [5.98, 7.88, 9.03], [6.19, 2.57, 3.81], [9.44, 3.81, 8.55], [4.75, 10.01, 9.65], [2.27, 7.39, 0.76], [7.66, 8.23, 4.87], [10.83, 5.92, 8.17], [11.47, 9.24, 3.72], [5.53, 5.66, 11.14], [10.38, 10.94, 11.41], [6.26, 5.42, 4.24], [8.41, 11.08, 6.11], [6.63, 3.52, 10.04], [9.88, 5.72, 1.35], [11.07, 4.73, 3.76], [11.14, 2.08, 4.03], [7.02, 4.0, 7.03], [1.2, 0.46, 8.42], [10.45, 6.39, 10.88]], "Ta": [[9.82, 8.57, 9.68], [3.5, 6.16, 5.12], [0.5, 4.49, 0.95], [5.84, 9.73, 6.26], [3.68, 11.59, 7.29], [8.23, 11.46, 0.95], [6.2, 0.9, 5.83], [8.16, 4.55, 11.79], [1.49, 11.56, 3.53], [5.11, 8.21, 0.02], [8.38, 4.18, 3.18], [0.53, 7.91, 8.29], [8.01, 1.63, 8.17], [2.56, 0.49, 0.89], [9.98, 2.69, 1.61], [3.37, 8.18, 6.98], [4.54, 2.38, 11.69], [9.79, 8.76, 1.07], [8.53, 0.89, 3.61], [10.75, 11.6, 2.18], [7.84, 5.99, 8.99], [8.97, 11.17, 9.15], [2.0, 5.46, 7.57], [4.88, 5.42, 8.19], [1.17, 9.98, 6.13], [3.56, 1.61, 5.01], [0.85, 9.84, 1.32], [3.78, 9.88, 2.19], [1.05, 1.23, 5.96], [3.21, 7.2, 9.85], [7.28, 6.67, 2.04], [6.61, 0.65, 10.47], [9.02, 5.78, 6.04], [5.78, 4.18, 1.62], [8.83, 2.8, 5.58], [4.36, 6.68, 2.32], [5.22, 2.15, 8.33], [2.18, 8.41, 3.81], [5.3, 11.28, 0.52], [0.42, 6.83, 5.47]]}}, "density": {"method": "The volume that VASP's r²SCAN gave after the learned potential's quench.", "known_error": "Against 31 measured amorphous metals it was 3% high on average, and its root-mean-square error in a change was 9%.", "g_per_cm3": 12.7}, "resistivity": {"method": "Calculated by the Kubo–Greenwood formula, in r²SCAN without spin, by our plane-wave PAW DFT code, at 500 eV on a shifted 3×3×3 mesh. The formula's delta function is broadened to a half-width of 0.1 eV at 1/e of its height. The conductivity is averaged over the axes. The structure is VASP's relaxed one, with no thermal motion, so the temperature enters only by the Fermi function. Spin–orbit coupling, localisation beyond the cell, and a real sample's impurities, voids and surfaces are left out.", "known_error": "It narrowly missed our bar on 93 measured amorphous metals with under 40% of Mn, Fe and Co. It was about 10% low on average, and the root-mean-square error of the logarithm was 26% (32% among films), against 53% for one constant. By a split made afterwards, the 71 that are based on transition metals give 21% against 28%, with 83% of clearly different pairs in the right order, where our bar is 85%. All ten that measure over 300 µΩ cm came out at 0.4 to 0.7 of that. Only one of the 93 held nitrogen, and none was a boride or phosphide of an early transition metal.", "at_300_k_microohm_cm": 114.0, "at_other_broadenings_microohm_cm": {"0.05 eV": 113.0, "0.2 eV": 117.0, "0.4 eV": 113.0}, "notes_on_the_results": {"cautions": ["Among the checked alloys that were calculated at 100 to 200 µΩ cm, one constant did as well as this method (22%), so a small difference from another such alloy may not be real."]}}, "density_of_states": {"method": "Our sums over the same levels, in r²SCAN without spin, by our plane-wave PAW DFT code, each broadened by exp(−x²/s²) with s = 0.15 eV, and counting both spins.", "known_error": "It wasn't checked against measurements. A measured Sommerfeld coefficient is larger than the bare one, by the electrons' coupling to vibrations and spins.", "at_the_fermi_level_per_ev_and_atom": 0.84}, "run_times": ["r²SCAN ground state and Kubo–Greenwood sums in our DFT code (98 atoms): 345 s on 16 vCPUs (AMD EPYC)."]}